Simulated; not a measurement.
{"title": "Solution and diffusion of C in amorphous TaN", "host": "amorphous TaN", "guest": "C", "method": "Plane-wave PAW DFT in VASP 6.6.1, as means over periodic cells of 100 to 120 atoms that learned potentials quenched. The learned potential PET-MAD-S 1.6 mapped the guest's sites and hops. r²SCAN chose among them, and relaxed the lowest site and the highest saddle. PBEsol and RPBE are single points on those structures, scaled to their own volumes of the host, and may themselves prefer others. The searches, relaxations and vibrations used 400 eV, the k-point (¼, ¼, ¼), Gaussian smearing of 0.15 eV and, for most elements, cheaper PAW files. The final single points used 500 eV, a shifted 2×2×2 mesh and smearing of 0.1 eV, extrapolated to none, with the files C_GW_new, N_GW_new, Ta_pv. Atoms were moved without spin. r²SCAN's final run was repeated from starting moments for the glass alone, and for another structure if that or a rough test of its own gained over 0.01 eV. The lower counts, and the other methods have no spin. r²SCAN favours moments, so a few μB in a cell needn't mean that the real glass is magnetic. The potential's own forces on the glass alone were subtracted from it, and we added weak springs against the glass's rearrangements, which it puts too low. Sites and tops were ranked by DFT's single points, less the potential's estimate of their further relaxation, and it also chose the steps of DFT's relaxations. The highest saddle was converged on DFT's forces, has a negative curvature along its mode, and was relaxed to both sides. The energies of the other sites and tops are r²SCAN's single points at structures that the potential relaxed, and so are too high, and can lie over the converged saddle. The chain's neighbours and jumps are all the potential's, and its sample of places is spread evenly over the potential's ranking.", "lab_check": "This sort of case hasn't been checked against measurements. For H in metallic glasses, the same calculation mostly gave barriers that were too high, by 30 to 80%, and too low a D.", "known_errors": "Six cells with H, O or F were repeated in r²SCAN in four ways: on a 3×3×3 mesh, at 600 eV with more exact PAW files, relaxed on the final settings, and in a second program (our DFT code). The activation energy of diffusion moved by at most 0.08 eV or 6%, and the solution energy by at most 0.03 eV or 14% for H, and 0.11 eV or 3% for O and F. The search can err by more. A harder map, from another seed, changed neither energy in three cells with H. In six with O or F it left the solution energy alone, and changed the activation energy by −7 to +3%, or once by −13% through a fall of the glass's own. In three with Cl it moved the solution energy by −0.9 to +0.2 eV (up to 70%), and the activation energy by −8 to +39%. Relaxing four more sites in DFT gave a lower total energy in 2 of 12 cells with O or F, by 8 and 24% of the activation energy, perhaps through falls of the glass's own. No other guest had these tests. They came before a further search, with the guest in each host atom's place, which a cell names if it had it. Between the cells of one glass, the activation energy of diffusion has a standard deviation of about 15%. The solution energy's is 0.06 eV for H in alloys and 0.2 eV in nitrides and carbides (of a typical 0.4 eV), 0.2 to 0.3 eV for N, O and F (about 10%), 0.3 to 0.4 eV for B, C and Cl (35 to 50%), and 0.2, 0.45 and 0.7 eV for He, S and Ar (about 20%). Br's is 0.7 eV, as large as its typical value. A smaller difference between two hosts may be chance.", "the_host": {"cells": "3 periodic cells with no surface, chosen from four or five for a low energy and no strong Bragg peak, though so small a cell can be partly ordered or demixed. Learned potentials quenched them from the melt (NEP89, under 1 GPa, at about 600 K/ps; PET-MAD-S 1.6 at about 300 K/ps), with springs to keep hot anions from pairing. The learned PET-MAD-S 1.6 annealed each briefly and kept whichever of 430 or more local disturbances, swaps of unlike atoms among them, lowered it, and r²SCAN relaxed it to about zero stress, in our DFT code, which also gave its density and modulus. Such a glass can still settle further, and a deposited film can be more porous, less pure or crystalline.", "atoms_in_a_cell": {"N": 56, "Ta": 56}, "density_g_cm3": 13.41, "rough_bulk_modulus_GPa": 250.0}, "definitions": "The guest is one added, neutral atom in a cell of fixed size. No atom is taken out, so a slow reaction with the film could end lower. Its solution energy is that of the lowest site found, over the glass and one atom's share of diamond, in the same method. The activation energy of permeation is that of the highest saddle on the lowest chain of hops found that repeats without end, in whichever direction is easiest, from the same zero, and can be negative. That of diffusion is the difference of the two. Both are for a dilute guest that has found the lowest site, with no pores, surfaces or other guests, and none of the three includes vibrations. A chain restores the glass once in each period, so any easier way that leaves it changed, as by trading places with its atoms, is missed. Sites at which the potential shows that the glass has had a fall of its own aren't used. Where DFT still finds that the glass's moves at the site or the saddle lower it without the guest, that energy counts from the lower glass. The guest's own damage can hide such a fall, and none is taken out of the total energies of the chain and the other places. Vibrations are the guest's own, harmonic, with the host held, and at the saddle the two highest count. All three can be real there, since the unstable mode also moves the host. A zero-point term is to be added to its energy. D can be off by several orders of magnitude, and by most when cold. It's the chain's mean squared jump times the quantum harmonic rate from the lowest site over the highest saddle, with no tunnelling, no other sites filled and no other saddles. Its mean over the cells is geometric. A partial volume comes from the rise in pressure and the host's rough bulk modulus, and so does the estimated change at a relaxed volume, which isn't included in any value. Neighbours are at most 15% farther than the nearest atom, or 28% once each distance is divided by the sum of the two covalent radii. atoms_near gives the x, y and z from the guest, in Å, of the atoms within 3.4 Å. Charges are Bader's.", "means_over_the_cells": {"solution_energy_eV": {"r²SCAN": -0.99, "PBEsol": -0.87, "RPBE": -0.86}, "activation_energy_of_permeation_eV": {"r²SCAN": 3.42, "PBEsol": 3.32, "RPBE": 3.23}, "activation_energy_of_diffusion_eV": {"r²SCAN": 4.28, "PBEsol": 4.06, "RPBE": 3.98}, "zero-point_terms_eV": {"r²SCAN": {"activation_energy_of_diffusion": -0.03}}, "log10_of_D_in_m²_per_s": {"25 °C": {"r²SCAN": -78.6, "PBEsol": -75.0, "RPBE": -73.5, "spread": 5.1}, "100 °C": {"r²SCAN": -64.1, "PBEsol": -61.2, "RPBE": -60.0, "spread": 4.1}, "400 °C": {"r²SCAN": -38.4, "PBEsol": -36.8, "RPBE": -36.1, "spread": 2.2}}}, "methods_agree_on_the_sign_of": {"solution_energy": true, "activation_energy_of_permeation": true}, "methods'_spread_as_a_%_of_the_activation_energy_of_diffusion": 7, "by_cell": {"cell 1": {"search": "On the potential, 220 starts, 100 shakes of the lower sites and 791 rough paths gave sites at 142 places over 1 Å apart, and 93 saddles. No saddles were found to join 25 of the paths that were refined, which count by their highest points. Of its 254 minima, 3 weren't used, as the glass there had made a move that, on the potential, also lowers it without the guest. In its further search for the lowest site, 1445 starts had the guest in a host atom's place, and that atom in a hole beside it.", "solution_energy_eV": {"r²SCAN": -1.25, "PBEsol": -1.12, "RPBE": -1.09}, "no_activation_energy": "DFT converged no saddle at the highest top of the lowest chain. r²SCAN's single point at the potential's structure for that top lies 5.03 eV over the lowest site, in total energy on the searches' settings.", "r²SCAN": {"lowest_site": {"neighbours_Å": "Ta 2.10, Ta 2.10, Ta 2.11, Ta 2.28, Ta 2.34, Ta 2.39", "charge_e": -1.92, "cell's_moment_μB": {"with_the_guest": 0.0, "glass_alone": 0.0}, "wavenumbers_per_cm": "459, 669, 765", "partial_volume_Å³": 5.1, "estimated_change_at_a_relaxed_volume_eV": -0.08, "host's_largest_move_Å": "N 3.95", "without_the_guest": "the glass relaxes to another state, at -0.19 eV on the searches' settings, and with only some of those moves to one at -0.32", "atoms_near": "Ta 0.54 0.42 1.98; Ta -0.92 -0.43 -1.84; Ta 1.82 -1.01 -0.35; Ta -1.59 1.63 -0.12; Ta 1.22 1.87 -0.69; Ta -1.47 -1.66 0.91; N -2.81 -0.14 0.25; N -0.03 -1.67 2.33; N -1.46 -2.31 -1.04; N -1.34 1.75 2.05; N -0.35 3.33 -0.34; N -2.15 1.42 -2.21"}, "total_energies_over_the_lowest_site's_on_the_searches'_settings_eV": {"an_even_sample_of_the_places": [["1 N, 5 Ta", 2.69], ["4 Ta", 2.51], ["6 Ta", 3.66], ["1 N, 4 Ta", 4.06], ["1 N, 6 Ta", 3.93], ["1 N, 5 Ta", 4.54], ["2 N, 4 Ta", 5.16], ["1 N, 4 Ta", 5.28], ["1 N, 3 Ta", 6.18], ["2 N, 3 Ta", 6.75]]}}}, "cell 2": {"search": "On the potential, 220 starts, 100 shakes of the lower sites and 745 rough paths gave sites at 153 places over 1 Å apart, and 62 saddles. No saddles were found to join 27 of the paths that were refined, which count by their highest points. In its further search for the lowest site, 1455 starts had the guest in a host atom's place, and that atom in a hole beside it.", "solution_energy_eV": {"r²SCAN": -1.09, "PBEsol": -0.94, "RPBE": -0.95}, "activation_energy_of_permeation_eV": {"r²SCAN": 3.59, "PBEsol": 3.34, "RPBE": 3.34}, "activation_energy_of_diffusion_eV": {"r²SCAN": 4.68, "PBEsol": 4.28, "RPBE": 4.29}, "r²SCAN": {"lowest_site": {"neighbours_Å": "Ta 2.09, Ta 2.16, Ta 2.20, Ta 2.22, Ta 2.31, Ta 2.40", "charge_e": -1.9, "cell's_moment_μB": {"with_the_guest": 0.0, "glass_alone": 0.0}, "wavenumbers_per_cm": "507, 648, 731", "partial_volume_Å³": 5.0, "estimated_change_at_a_relaxed_volume_eV": -0.04, "host's_largest_move_Å": "N 2.95", "without_the_guest": "the glass relaxes to another state, at +0.56 eV on the searches' settings", "atoms_near": "Ta 1.54 0.21 1.40; Ta -1.31 -0.32 -1.69; Ta 0.99 1.46 -1.32; Ta -1.54 -1.13 1.12; Ta -1.22 1.80 0.77; Ta 1.16 -2.05 -0.44; N -1.60 0.61 2.40; N 0.36 2.92 0.29; N -0.47 -2.84 0.67; N 0.49 0.21 -2.92; N -0.41 -2.15 -2.07; N 2.74 1.38 0.19"}, "highest_saddle": {"neighbours_Å": "N 1.37, Ta 2.04, Ta 2.26, Ta 2.27", "charge_e": -0.39, "cell's_moment_μB": {"with_the_guest": 0.0, "glass_alone": 0.0}, "wavenumbers_per_cm": "186, 631, 954", "partial_volume_Å³": 7.6, "estimated_change_at_a_relaxed_volume_eV": -0.08, "host's_largest_move_Å": "Ta 0.33", "without_the_guest": "the glass relaxes back", "atoms_near": "N 0.39 -0.72 -1.09; Ta -0.68 1.15 -1.55; Ta 0.23 1.92 1.17; Ta 2.24 -0.37 0.13; N -0.90 0.45 2.26; N 1.29 -2.07 0.94; N -1.71 2.04 -0.05; N 1.94 0.70 1.94; Ta 0.40 -2.85 -1.00; Ta 0.84 -0.75 2.92; Ta 1.65 -0.33 -2.75"}, "total_energies_over_the_lowest_site's_on_the_searches'_settings_eV": {"an_even_sample_of_the_places": [["5 Ta", 1.95], ["5 Ta", 2.69], ["6 Ta", 3.3], ["1 N, 4 Ta", 3.9], ["1 N, 4 Ta", 4.25], ["1 N, 4 Ta", 3.94], ["1 N, 5 Ta", 4.68], ["1 N, 4 Ta", 5.17], ["1 N, 3 Ta", 4.76], ["2 N, 4 Ta", 6.11]], "one_period_of_the_chain": [{"from": "1 N, 3 Ta", "site_eV": 4.02, "jump_Å": 2.4, "through": "1 N, 3 Ta", "converged_saddle_eV": 4.62}, {"from": "1 N, 5 Ta", "site_eV": 3.38, "jump_Å": 1.7, "through": "1 N, 5 Ta", "rough_path's_top_eV": 3.64}, {"from": "6 Ta", "site_eV": 3.24, "jump_Å": 0.1, "through": "6 Ta", "top_eV": 3.14}, {"from": "6 Ta", "site_eV": 3.1, "jump_Å": 2.2, "through": "4 Ta", "rough_path's_top_eV": 4.68}, {"from": "5 Ta", "site_eV": 3.84, "jump_Å": 1.8, "through": "4 Ta", "top_eV": 4.75}, {"from": "5 Ta", "site_eV": 4.04, "jump_Å": 1.0, "through": "5 Ta", "top_eV": 4.47}, {"from": "4 Ta", "site_eV": 4.33, "jump_Å": 1.3, "through": "4 Ta", "top_eV": 4.46}, {"from": "5 Ta", "site_eV": 2.64, "jump_Å": 1.1, "through": "4 Ta", "top_eV": 2.92}, {"from": "5 Ta", "site_eV": 2.02, "jump_Å": 1.3, "through": "4 Ta", "top_eV": 2.3}, {"from": "5 Ta", "site_eV": 2.42, "jump_Å": 1.0, "through": "5 Ta", "top_eV": 2.42}, {"from": "6 Ta", "site_eV": 1.67, "jump_Å": 2.1, "through": "4 Ta", "top_eV": 4.07}, {"from": "5 Ta", "site_eV": 1.95, "jump_Å": 1.1, "through": "4 Ta", "top_eV": 2.76}, {"from": "5 Ta", "site_eV": 2.68, "jump_Å": 2.7, "through": "6 Ta", "rough_path's_top_eV": 2.88}, {"from": "6 Ta", "site_eV": 2.22, "jump_Å": 1.0, "through": "5 Ta", "top_eV": 2.55}, {"from": "6 Ta", "site_eV": 1.55, "jump_Å": 1.0, "through": "5 Ta", "top_eV": 2.22}, {"from": "6 Ta", "site_eV": 2.24, "jump_Å": 0.7, "through": "5 Ta", "top_eV": 2.46}, {"from": "4 Ta", "site_eV": 2.56, "jump_Å": 2.1, "through": "1 N, 4 Ta", "rough_path's_top_eV": 3.97}, {"from": "1 N, 6 Ta", "site_eV": 3.47, "jump_Å": 2.8, "through": "1 N, 4 Ta", "rough_path's_top_eV": 4.66}, {"from": "1 N, 4 Ta", "site_eV": 2.73, "jump_Å": 0.6, "through": "1 N, 3 Ta", "rough_path's_top_eV": 3.85}, {"from": "2 N, 4 Ta", "site_eV": 3.27, "jump_Å": 0.4, "through": "1 N, 4 Ta", "top_eV": 3.6}, {"from": "1 N, 3 Ta", "site_eV": 3.4, "jump_Å": 1.3, "through": "1 N, 4 Ta", "top_eV": 3.84}]}}}, "cell 3": {"search": "On the potential, 220 starts, 100 shakes of the lower sites and 749 rough paths gave sites at 157 places over 1 Å apart, and 94 saddles. No saddles were found to join 39 of the paths that were refined, which count by their highest points. Of its 269 minima, 12 weren't used, as the glass there had made a move that, on the potential, also lowers it without the guest. In its further search for the lowest site, 1451 starts had the guest in a host atom's place, and that atom in a hole beside it.", "solution_energy_eV": {"r²SCAN": -0.62, "PBEsol": -0.55, "RPBE": -0.54}, "activation_energy_of_permeation_eV": {"r²SCAN": 3.25, "PBEsol": 3.3, "RPBE": 3.12}, "activation_energy_of_diffusion_eV": {"r²SCAN": 3.87, "PBEsol": 3.85, "RPBE": 3.66}, "r²SCAN": {"lowest_site": {"neighbours_Å": "Ta 2.11, Ta 2.16, Ta 2.16, Ta 2.19, Ta 2.27, Ta 2.31", "charge_e": -1.88, "cell's_moment_μB": {"with_the_guest": 0.0, "glass_alone": 0.0}, "wavenumbers_per_cm": "543, 662, 757", "partial_volume_Å³": 5.9, "estimated_change_at_a_relaxed_volume_eV": -0.05, "host's_largest_move_Å": "N 2.05", "without_the_guest": "the glass relaxes to another state, at +0.34 eV on the searches' settings", "atoms_near": "Ta -0.31 -0.79 -1.93; Ta 0.32 0.81 1.97; Ta -1.93 -0.59 0.76; Ta 0.04 1.93 -1.03; Ta 0.55 -2.07 0.75; Ta 2.28 0.08 -0.37; N 1.84 -0.75 1.63; N 1.37 0.74 -2.24; N 0.27 2.61 0.94; N -1.36 0.88 -2.43"}, "highest_saddle": {"neighbours_Å": "N 1.87, Ta 2.04, Ta 2.05, Ta 2.20", "charge_e": -1.12, "cell's_moment_μB": {"with_the_guest": 0.0, "glass_alone": 0.0}, "wavenumbers_per_cm": "393i, 455, 821", "partial_volume_Å³": 7.2, "estimated_change_at_a_relaxed_volume_eV": -0.07, "host's_largest_move_Å": "N 1.04", "without_the_guest": "the glass relaxes back", "atoms_near": "N 0.90 -1.23 -1.08; Ta 0.40 -1.77 0.95; Ta -1.08 1.70 -0.43; Ta 2.14 0.32 -0.36; N -2.48 0.33 0.43; N 1.17 2.24 -0.33; Ta -2.22 -0.98 -1.38; N -1.16 -2.59 -0.26; N 0.18 -0.67 2.80; Ta -1.05 1.02 2.52; N 2.44 -1.44 0.85; N 2.09 0.79 -2.49"}, "total_energies_over_the_lowest_site's_on_the_searches'_settings_eV": {"an_even_sample_of_the_places": [["1 N, 5 Ta", 2.12], ["1 N, 4 Ta", 2.53], ["1 N, 5 Ta", 2.23], ["1 N, 4 Ta", 3.15], ["1 N, 4 Ta", 3.3], ["1 N, 4 Ta", 3.77], ["1 N, 5 Ta", 3.57], ["1 N, 4 Ta", 4.09], ["2 N, 4 Ta", 4.93], ["3 N, 5 Ta", 5.66]], "one_period_of_the_chain": [{"from": "4 Ta", "site_eV": 3.3, "jump_Å": 1.6, "through": "1 N, 3 Ta", "converged_saddle_eV": 3.86}, {"from": "1 N, 4 Ta", "site_eV": 3.06, "jump_Å": 1.1, "through": "1 N, 3 Ta", "top_eV": 3.36}, {"from": "1 N, 3 Ta", "site_eV": 3.04, "jump_Å": 0.4, "saddle": "none on the potential"}, {"from": "1 N, 4 Ta", "site_eV": 2.71, "jump_Å": 1.7, "through": "1 N, 5 Ta", "rough_path's_top_eV": 2.86}, {"from": "1 N, 5 Ta", "site_eV": 2.39, "jump_Å": 2.3, "through": "1 N, 4 Ta", "rough_path's_top_eV": 2.7}, {"from": "1 N, 5 Ta", "site_eV": 2.14, "jump_Å": 2.0, "through": "2 N, 4 Ta", "top_eV": 4.0}, {"from": "1 N, 4 Ta", "site_eV": 3.26, "jump_Å": 0.6, "through": "1 N, 4 Ta", "top_eV": 3.22}, {"from": "1 N, 5 Ta", "site_eV": 2.08, "jump_Å": 0.2, "saddle": "none on the potential"}, {"from": "5 Ta", "site_eV": 0.96, "jump_Å": 1.9, "through": "6 Ta", "top_eV": 2.61}, {"from": "5 Ta", "site_eV": 2.45, "jump_Å": 3.5, "through": "2 N, 5 Ta", "rough_path's_top_eV": 3.3}, {"from": "5 Ta", "site_eV": 1.89, "jump_Å": 1.2, "through": "5 Ta", "top_eV": 2.21}, {"from": "5 Ta", "site_eV": 2.09, "jump_Å": 0.1, "through": "5 Ta", "top_eV": 2.16}, {"from": "6 Ta", "site_eV": 2.32, "jump_Å": 0.0, "saddle": "none on the potential"}, {"from": "6 Ta", "site_eV": 2.26, "jump_Å": 0.1, "through": "5 Ta", "rough_path's_top_eV": 2.35}, {"from": "5 Ta", "site_eV": 2.38, "jump_Å": 1.6, "through": "5 Ta", "rough_path's_top_eV": 2.74}, {"from": "5 Ta", "site_eV": 2.46, "jump_Å": 0.5, "through": "1 N, 5 Ta", "top_eV": 3.27}, {"from": "1 N, 5 Ta", "site_eV": 3.14, "jump_Å": 2.0, "through": "1 N, 3 Ta", "top_eV": 3.67}, {"from": "1 N, 4 Ta", "site_eV": 3.0, "jump_Å": 1.1, "through": "1 N, 6 Ta", "top_eV": 3.34}, {"from": "4 Ta", "site_eV": 2.07, "jump_Å": 0.7, "through": "1 N, 4 Ta", "top_eV": 2.68}, {"from": "1 N, 4 Ta", "site_eV": 2.52, "jump_Å": 2.9, "through": "1 N, 4 Ta", "rough_path's_top_eV": 3.87}, {"from": "1 N, 5 Ta", "site_eV": 3.37, "jump_Å": 1.0, "through": "1 N, 5 Ta", "rough_path's_top_eV": 3.69}]}}}}, "doubts": ["Some of these results are doubtful; see the notes after them."], "notes_on_the_results": {"doubts": ["In cell 1, some or all of the glass's moves at the lowest site lead, without the guest, to a state 0.40 eV lower in r²SCAN. That energy counts from the lower glass, and the values that rest on it are unsure by as much.", "In cell 1, at the lowest site one of the host's N atoms has moved 4.0 Å, to another place. The search can miss lower sites of that sort, and the way to this one wasn't calculated.", "In cell 2, at the lowest site one of the host's N atoms has moved 3.0 Å, to another place. The search can miss lower sites of that sort, and the way to this one wasn't calculated.", "In cell 3, at the lowest site one of the host's N atoms has moved 2.0 Å, to another place. The search can miss lower sites of that sort, and the way to this one wasn't calculated.", "The mean activation energies are over only 2 of the 3 cells."]}, "run_times": ["r²SCAN relaxation of the glass alone, in VASP, 3 runs (112 atoms): 322 to 523 s each on 16 vCPUs (AMD EPYC, Intel Xeon).", "a map of the guest's sites and hops on the learned potential PET-MAD-S 1.6, 3 runs (113 atoms): 7,329 to 7,914 s each on 32 vCPUs (Intel Xeon).", "r²SCAN single points, relaxations and vibrations at the guest's sites, in VASP, 7 runs (113 atoms): 502 to 2,108 s each on 32 vCPUs (AMD EPYC, Intel Xeon).", "final r²SCAN single point without spin, in VASP, 11 runs (112 to 113 atoms): 630 to 1,159 s each on 32 vCPUs (AMD EPYC, Intel Xeon).", "final r²SCAN single point with spin, in VASP, 3 runs (112 atoms): 1,474 to 1,540 s each on 32 vCPUs (AMD EPYC).", "r²SCAN single points with and without spin, in VASP, 8 runs (112 to 113 atoms): 383 to 658 s each on 16 vCPUs (AMD EPYC, Intel Xeon).", "final PBEsol single point without spin, in VASP, 11 runs (112 to 113 atoms): 278 to 610 s each on 32 vCPUs (AMD EPYC, Intel Xeon).", "final RPBE single point without spin, in VASP, 11 runs (112 to 113 atoms): 331 to 533 s each on 32 vCPUs (AMD EPYC, Intel Xeon).", "r²SCAN relaxation of the glass with its guest taken out, in VASP, 10 runs (112 atoms): 411 to 1,791 s each on 16 vCPUs (AMD EPYC, Intel Xeon).", "r²SCAN single points, saddles and vibrations along the guest's chains of hops, in VASP, 3 runs (113 atoms): 5,772 to 15,629 s each on 32 vCPUs (AMD EPYC, Intel Xeon).", "the guest in the host's atoms' places, on the learned potential PET-MAD-S 1.6, 3 runs (113 atoms): 1,396 to 1,904 s each on 32 vCPUs (Intel Xeon).", "r²SCAN single points of the guest's gas or crystal, in VASP (2 atoms): 66 s on 16 vCPUs (AMD EPYC).", "PBEsol single points of the guest's gas or crystal, in VASP (2 atoms): 42 s on 16 vCPUs (AMD EPYC).", "RPBE single points of the guest's gas or crystal, in VASP (2 atoms): 51 s on 16 vCPUs (AMD EPYC)."]}